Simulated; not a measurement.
{"property": "binding energies and charge levels of a defect pair", "host": "germanium", "formula": "Ge", "space_group": "Fd-3m", "defect": "Al on a site of Ge next to In on a site of Ge", "symbol": "Al_Ge–In_Ge", "method": "The defects' values and the gaps are calculated by DFT, and not measured. The main ones are the hybrid HSE06's, with r²SCAN's beside them where those were obtained. The program is the DFT code, a plane-wave PAW code, at 420 eV, with one mean-value k-point in each supercell. In every functional the cell is held at r²SCAN's lattice, and the host's sites and the distances between them are r²SCAN's. At each charge r²SCAN relaxed many starts in the small cell (sites, bonds made or broken, spins and random moves), and the best of those in the main cell. HSE06 then relaxed the best few at the charges that might be stable, with further starts where a carrier might settle on one atom. In the main cell the lowest states' energies add r²SCAN's change from that k-point to a 2×2×2 mesh. Charged cells have Kumagai and Oba's correction (Phys. Rev. B 89, 195205), by our own code, with the static permittivity. Band edges are the perfect crystal's in the same functional, a hybrid's from a coarse mesh plus r²SCAN's change to a fine one, and they aren't shifted to the measured gap. A state's change to the 2×2×2 mesh is less sure where it holds a carrier weakly, since r²SCAN then leaves a level partly filled on that mesh. As a check of the size, r²SCAN's lowest structures were relaxed again in the large cell. There is no spin–orbit coupling, dispersion term or vibrational energy. Each run's spin is collinear and fixed. Open shells with no net spin were tried only on dangling bonds in a covalent crystal, or where some moments had turned over by themselves. Holes on separate anions were mostly tried only with parallel spins, so their net spin is undecided.", "known_error": "Against 60 measured levels of pairs, most of them in Si and none a deep one in an oxide, this method's HSE06 missed by 0.09 eV on average and by at most 0.42, so close levels or spins may be in the wrong order, and 14 of the 60 came out metastable or at or beyond a band's edge. Against 18 measured binding energies HSE06 missed by 0.21 eV on average and by at most 0.74, nearly always binding too strongly. Other functionals' values weren't checked against measurements. Levels in wide-gap oxides and nitrides are probably less sure, since they move with the share of exact exchange. The large cell moved about 95% of r²SCAN's levels and bindings by 0.09 eV or less, though it tends to move a layered host's further. Searching 61 defects again, with three times the random moves, found a lower state in HSE06 for 5 of them, by 0.2 to 0.5 eV, and at 7 of 183 stable charges.", "definitions": "The two parts are nearest neighbours of their kinds of site, and an interstitial lies beside its partner or on an atom beside it. A binding energy is the separate parts' energy less the pair's, so it's positive where they attract. At a fixed charge the parts share it in the cheapest way that their counted states allow, which may leave a hole (h⁺) or an electron (e⁻) to the crystal. At a given Fermi level each has its own stable charge, and electrons come and go at that level. A neutral defect is the lowest of its neutral state and its charged ones with their carriers given to the crystal, at the band's edge or self-trapped. Each charge has the lowest sites, shape and spin that were found for it, so a level may join states on unlike sites. Levels are thermodynamic. Stable charges, structures and unlabelled values are HSE06's. A level at or just beyond an edge is of a localised state, and may lie inside the real gap, above all where HSE06's is too narrow. Another functional's values are for the same charges, from its own valence band, and may lie outside its own gap. They're left out where no such state was obtained in it, or its lowest isn't counted. A state isn't counted if a carrier has over 30% of its weight spread on the far half of the atoms, so shallow, hydrogen-like levels are missing, and such a donor or acceptor shows as charged across the gap. Nor is one in which the host breaks down at an extreme charge, by joining its anions with more holes than the parts bring or by further atoms leaving their sites, though most that have a milder charge's shape do count, as do most pairs with v_O at +2. Such states weren't searched in full. A state's energy is its cell's less the perfect cell's, with its electrons exchanged at the valence band's top and no reservoir for its atoms. Its nearest atoms are in Å from its middle. An atom's moment is the spin in its share of the cell, which can be a neighbour's dangling bond's. A small v is a vacancy.", "notes_with_values_in_HSE06_unless_they_name_another_method": [], "band_gap_eV": {"HSE06": 0.75, "r2SCAN": 0.35}, "binding_energies": {"at_fixed_charge": [{"reaction": "Al_Ge(-1) + In_Ge(-1) + 2 h⁺ → Al_Ge–In_Ge(0)", "binding_eV": {"HSE06": -0.19}}, {"reaction": "Al_Ge(-1) + In_Ge(-1) + h⁺ → Al_Ge–In_Ge(-1)", "binding_eV": {"HSE06": -0.3}}, {"reaction": "Al_Ge(-1) + In_Ge(-1) → Al_Ge–In_Ge(-2)", "binding_eV": {"HSE06": -0.71, "r2SCAN": -0.7, "r2SCAN_in_the_large_cell": -0.69}}], "by_fermi_level_in_HSE06": [{"fermi_level": "the valence band's top", "reaction": "Al_Ge(-1) + In_Ge(-1) → Al_Ge–In_Ge(0) + 2 e⁻", "binding_eV": {"HSE06": -0.19}}, {"fermi_level": "mid-gap", "reaction": "Al_Ge(-1) + In_Ge(-1) → Al_Ge–In_Ge(-1) + e⁻", "binding_eV": {"HSE06": -0.68}}, {"fermi_level": "the conduction band's bottom", "reaction": "Al_Ge(-1) + In_Ge(-1) → Al_Ge–In_Ge(-2)", "binding_eV": {"HSE06": -0.71}}], "between_neutral_defects_in_HSE06": {"binding_eV": {"HSE06": -0.19}, "with_their_carriers_in_the_crystal": ["Al_Ge(-1)", "In_Ge(-1)"]}, "further_apart_in_r2SCAN": {"charge": -2, "about": "Some pairings beyond nearest neighbours, on the nearest pair's kinds of site, each relaxed once at its spin, with no search. A negative energy means that it's bound more strongly.", "pairings": [{"sites_apart_Å": 4.01, "energy_above_the_nearest_pair_eV": {"r2SCAN": -0.49}}, {"sites_apart_Å": 4.71, "energy_above_the_nearest_pair_eV": {"r2SCAN": -0.55}}, {"sites_apart_Å": 5.68, "energy_above_the_nearest_pair_eV": {"r2SCAN": -0.56}}]}}, "stable_charges_in_HSE06": [0, -1, -2], "charge_transition_levels": [{"transition": "(0/-1)", "above_valence_band_eV": {"HSE06": 0.11, "r2SCAN": 0.04, "r2SCAN_in_the_large_cell": 0.09}, "below_conduction_band_in_HSE06_eV": 0.64}, {"transition": "(-1/-2)", "above_valence_band_eV": {"HSE06": 0.41, "r2SCAN": 0.28, "r2SCAN_in_the_large_cell": 0.3}, "below_conduction_band_in_HSE06_eV": 0.34}], "parts_alone": {"Al_Ge": {"stable_charges_in_HSE06": [-1], "charge_transition_levels": []}, "In_Ge": {"stable_charges_in_HSE06": [-1], "charge_transition_levels": []}}, "states": [{"method": "HSE06, with r²SCAN's change to the finer mesh in its energy", "charge": 0, "stable_for_fermi_levels_eV": [0.0, 0.11], "net_spin_μB": 0, "structure": "One In lies on a 4-fold site of Ge, with 3 Ge at 2.55 to 2.56 Å and 1 Al at 2.86 Å. One Al lies on a 4-fold site of Ge, with 3 Ge at 2.42 to 2.44 Å and 1 In at 2.86 Å. Those two atoms are 2.86 Å apart.", "energy_eV": {"HSE06": 2453.684}, "of_which_Kumagai_Oba_correction_eV": 0, "nearest_atoms": ["In -0.83 -0.83 -0.82", "Al 0.83 0.83 0.82", "Ge 2.09 2.09 -0.83", "Ge -0.85 2.07 2.07", "Ge 2.07 -0.85 2.07", "Ge -2.24 -2.24 0.78", "Ge -2.22 0.81 -2.21", "Ge 0.81 -2.22 -2.21"]}, {"method": "HSE06, with r²SCAN's change to the finer mesh in its energy", "charge": -1, "stable_for_fermi_levels_eV": [0.11, 0.41], "net_spin_μB": 1, "structure": "One In lies on a 4-fold site of Ge, with 3 Ge at 2.56 Å and 1 Al at 2.68 Å. One Al lies on a 4-fold site of Ge, with 3 Ge at 2.43 to 2.44 Å and 1 In at 2.68 Å. Those two atoms are 2.68 Å apart. Its largest moments, in μB, are 0.22 on Al and 0.21 on In.", "energy_eV": {"HSE06": 2453.792}, "of_which_Kumagai_Oba_correction_eV": 0.077, "nearest_atoms": ["In -0.77 -0.77 -0.78", "Al 0.77 0.77 0.78", "Ge 2.10 2.10 -0.78", "Ge 2.10 -0.79 2.09", "Ge -0.79 2.10 2.09", "Ge -2.22 0.77 -2.22", "Ge -2.22 -2.22 0.76", "Ge 0.77 -2.22 -2.21"]}, {"method": "HSE06, with r²SCAN's change to the finer mesh in its energy", "charge": -2, "stable_for_fermi_levels_eV": [0.41, 0.75], "net_spin_μB": 0, "structure": "One Al lies on a 4-fold site of Ge, with 3 Ge at 2.43 Å and 1 In at 2.55 Å. One In lies on a 4-fold site of Ge, with 1 Al at 2.55 Å and 3 Ge at 2.56 Å. Those two atoms are 2.55 Å apart.", "energy_eV": {"HSE06": 2454.204}, "of_which_Kumagai_Oba_correction_eV": 0.281, "nearest_atoms": ["Al 0.74 0.74 -0.74", "In -0.74 -0.74 0.74", "Ge 2.09 2.09 0.76", "Ge -0.77 2.09 -2.09", "Ge 2.09 -0.77 -2.09", "Ge 0.70 -2.24 2.24", "Ge -2.24 0.69 2.24", "Ge -2.24 -2.24 -0.69"]}], "search": {"charges_tried": [-4, -3, -2, -1, 0, 1, 2], "r2SCAN_relaxations_in_the_small_cell": 206, "r2SCAN_relaxations_in_the_main_cell": 10, "HSE06_relaxations": 5}, "host_crystal": {"lattice": "relaxed in r²SCAN", "primitive_cell_Å": ["0.0000 2.8377 -2.8377", "-2.8373 -2.8377 0.0000", "0.0000 2.8377 2.8377"], "atoms_Å": ["Ge -2.1280 0.7094 -2.1283", "Ge -0.7093 2.1283 2.1283"], "static_permittivity_in_r2SCAN_xx_yy_zz": [17.6, 17.6, 17.6], "supercells": {"small": {"atoms": 64, "nearest_image_Å": 11.3}, "main": {"atoms": 216, "nearest_image_Å": 17.0, "matrix": [[3, 6, 3], [3, 0, 3], [3, 0, -3]], "k_point": [0.23, -0.23, -0.25]}, "large": {"atoms": 440, "nearest_image_Å": 23.7}}}, "run_times": ["search of many r²SCAN relaxations, four at a time, in the small cell, 11 runs (64 atoms): 490 to 1,475 s each on 16 vCPUs (AMD EPYC).", "r²SCAN relaxation, in the main cell: 79 s on 32 vCPUs (AMD EPYC).", "r²SCAN relaxation, in the main cell, 13 runs: 6 to 12 s each on one H100.", "HSE06 band edges, in the primitive cell (2 atoms): 10 s on 32 vCPUs (AMD EPYC).", "r²SCAN band edges, in the primitive cell, 2 runs (2 atoms): 6 to 20 s each on 32 vCPUs (AMD EPYC).", "HSE06 relaxation, in the main cell, 6 runs: 16 to 44 s each on one H100.", "r²SCAN single point, in the main cell on 2×2×2 k-points: 239 s on 32 vCPUs (AMD EPYC).", "r²SCAN single point, in the main cell on 2×2×2 k-points, 10 runs: 11 to 23 s each on one H100.", "r²SCAN single point, in the main cell, 3 runs: 5 to 8 s each on one H100.", "r²SCAN relaxation, in the large cell, 4 runs: 14 to 35 s each on one H100."]}